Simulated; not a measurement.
{"formula": "AlN", "space_group": "P6_3mc", "property": "the elastic constants, and the bulk, shear and Young's moduli", "method": {"name": "small strains, starting from the crystal as relaxed in OFR2", "program": "VASP 6.6.1", "run_in": "OFR2", "as_run": ["VASP strained the relaxed crystal, in OFR2."], "in_general": "The cell is strained slightly along each independent direction, its atoms are relaxed, and the elastic constants are read from the stresses, in the ground state's own method and magnetic order. The moduli are Hill's means for a dense polycrystal at 0 K. They say how a perfect crystal gives at first, and nothing of when it yields or breaks. Our DFT code, VASP or ABINIT gives the forces and stresses, and our own scripts fit the constants to them. Outside our DFT code they also relax the atoms, and they correct VASP's stress for its cutoff."}, "notes": ["VASP strained the relaxed crystal, in OFR2."], "values": {"bulk_modulus_in_GPa": 202, "shear_modulus_in_GPa": 123, "Young's_modulus_in_GPa": 306}, "structure": {"cell": {"a": 3.112, "c": 4.994}, "sites": [["Al", "2b", "1/3", "2/3", 0], ["N", "2b", "1/3", "2/3", 0.3812]], "relaxed_in": "OFR2", "starting_structure": "a measured one from the Crystallography Open Database"}, "notes_on_the_results": {"notes": ["Elastic constants in GPa (atoms relaxed under strains of about 1%, x along a and y in the plane of a and b): C₁₁ = 386, C₁₂ = 135, C₁₃ = 103, C₃₃ = 367, C₄₄ = 112.", "A polycrystal, by Hill's mean: bulk modulus 202 GPa, shear modulus 123 GPa, Young's modulus 306 GPa, Poisson's ratio 0.25."]}, "run_times": {"this_calculation": ["The learned potential PET-OMat, finite-difference Hessian to precondition DFT's relaxation, 4 runs (4 atoms): 7 to 9 s each on 4 vCPUs (Intel Xeon), summing to 31 s.", "VASP, OFR2 relaxation in a fixed cell for the elastic constants, 2 runs (4 atoms, 486 k-points): 61 s (2 steps) and 71 s (3 steps) on 4 vCPUs (AMD EPYC).", "VASP, OFR2 relaxation in a fixed cell for the elastic constants, 2 runs (4 atoms, 486 k-points): 52 s (2 steps) and 62 s (3 steps) on 16 vCPUs (AMD EPYC).", "Together these used 41 vCPU-minutes."]}}